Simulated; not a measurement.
{"formula": "RhInGa", "space_group": "Pnma", "property": "optical response and colour of a metal", "method": {"name": "r²SCAN", "program": "dft", "known_error": "In our tests on 21 metals, its reflectance near 633 nm missed the measured one by 4 percentage points in the median, but by 19 to 28 in copper, TiN and AuAl₂, and in an earlier test by 38 in VN."}, "notes": ["The spectrum is that of independent particles, without local fields or spin–orbit coupling. The free electrons' damping isn't calculated, but taken as 0.1 eV. The transitions between bands are smeared by 0.1 eV, and their lifetimes, which would smooth peaks and dips, are left out.", "A reflectance is a flat surface's at normal incidence, and the colour is that of its mirror reflection in daylight. They and ε are means over polarisations. The film is free-standing and has that mean ε, and the sunlight is AM1.5G. The sphere is far smaller than the wavelength, and a value for a range is a mean over photon energy.", "The lowest plasmon is taken as the first energy at which ε₁ rises through zero with an ε₂ under 2, or under 5 if that zero is sharp. The strongest peak of energy loss can lie far higher. Over 8 eV ε₁ often grazes zero, so the plasmon can be many eV wide, and another zero could have counted. Its energy hasn't been tested against measurement."], "values": {"unscreened_plasma_energy_of_free_electrons_eV": 4.85, "least_unscreened_plasma_energy_over_polarisations_eV": 3.99, "polarisation_of_plasmon_and_onset": "along b", "lowest_plasmon_eV": 14.69, "interband_onset_eV": null, "reflectance_percent": {"450 nm": 48, "550 nm": 48, "633 nm": 49, "650 nm": 49}, "permittivity_at_633_nm": {"ε1": 4.5, "ε2": 18}, "interband_ε2": {"0.5 eV": 33, "0.75 eV": 21, "1 eV": 21, "1.25 eV": 19, "1.5 eV": 18, "2 eV": 18, "3 eV": 14, "5 eV": 11}, "colour_CIELAB": {"L*": 75, "a*": 0, "b*": 1, "C*": 1}, "sunlight_absorbed_by_an_opaque_piece_percent": 46, "daylight_through_a_10_nm_film_percent": 25, "width_of_hyperbolic_range_eV": 0.0, "absorption_of_a_small_sphere_in_water_um2_per_um3": {"400 to 700 nm": 14, "700 to 1350 nm": 6.3}, "mean_interband_ε2_from_800_to_2500_nm": 21}, "structure": {"cell": {"a": 6.136, "b": 3.941, "c": 8.368}, "sites": [["Rh", "4c", 0.2337, 0.25, 0.1585], ["In", "4c", 0.4486, 0.25, 0.8467], ["Ga", "4c", 0.3589, 0.25, 0.4604]], "relaxed_in": "r²SCAN", "starting_structure": "a calculated one from the Alexandria database"}, "ground_state": {"method": "r²SCAN", "program": "dft", "energy_above_hull_meV_per_atom": 25, "magnetic_order": "none"}, "notes_on_the_results": {"notes": ["The free electrons' plasma energy is 4.85 eV (4.1 along a, 6.2 along b and 4.0 along c). The plasmon is given for light polarised along b, where the crystal conducts best. That polarisation's ε₁ first rises through zero at 1.92 eV, but with an ε₂ of 13 that is too damped to count as a plasmon. The lowest zero that is sharp, or has little loss, is the plasmon at 14.69 eV.", "For light polarised along b, the ε₂ of the transitions between bands is already over 1 at 0.3 eV, the lowest energy that is looked at, so no onset is given. A clear window, in which it stays under 1 just above the plasmon, is looked for only where the plasmon lies under 5 eV.", "At 633 nm, depending on the polarisation, it reflects 54% along a, 46% along b and 46% along c, a contrast of 7 points by the unrounded values.", "The absorption of a small sphere of it in water has no strong, clear peak between 0.5 and 5 eV, but rises to 46 μm² per μm³ by 5 eV. The sphere's plasmon needs ε₁ near −3.5 and a small ε₂.", "From 0.74 eV to 1.91 eV, ε₁ is negative for one polarisation and positive for another, and that is the widest of several such stretches. But to count as hyperbolic it has to be larger in size than ε₂ in both, and no such range is 0.05 eV wide. Within that stretch it comes nearest at 1.44 eV, where ε is 7.1 + 24i along a, −8.3 + 16i along b and 7.2 + 18i along c."]}, "run_times": {"this_property": ["r²SCAN single point with independent-particle optics (12 atoms, 320 k-points, 160-point k-mesh for the optics, 169 bands, k·p interpolation between the k-points): 92 s on 4 vCPUs (AMD EPYC)."]}}